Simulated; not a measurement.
{"material": "amorphous In₁₃Ge₁₀Se₆₁Te₁₆", "nominal_atomic_percent": {"Ge": 10.0, "In": 13.0, "Se": 61.0, "Te": 16.0}, "how_its_cells_were_made": "A learned potential (a NEP) cooled 6 melts of about 100 atoms (starting temperature 1200 K) at 0.7 K/ps, under 0.3 GPa, and another, PET-MAD, annealed them. VASP, in r²SCAN+rVV10 without spin, then relaxed each glass's atoms and volume at 0 K. The melts were cooled under a load, which was chosen to bring six trial glasses near their measured densities. So fast a quench leaves more disorder than a real glass has, and the composition may really crystallise or unmix.", "cell": "Number 3 of 6. One cell's values scatter about the glass's.", "atoms_in_the_cell": {"Ge": 10, "In": 12, "Se": 60, "Te": 16}, "structure": {"method": "A learned potential's quench, last relaxed in r²SCAN+rVV10 by our DFT code.", "cubic_cell_side_angstrom": 14.311, "positions_angstrom": {"Ge": [[7.48, 11.83, 11.5], [1.36, 10.63, 13.13], [0.38, 1.71, 7.15], [0.96, 13.34, 0.4], [4.74, 2.31, 2.02], [1.94, 3.71, 9.8], [2.66, 8.27, 10.8], [5.11, 13.85, 9.98], [8.51, 13.47, 6.27], [4.34, 5.48, 8.88]], "In": [[8.32, 11.53, 0.57], [9.41, 2.47, 8.67], [5.34, 13.76, 13.67], [14.03, 9.59, 8.76], [12.86, 9.14, 4.75], [11.54, 9.13, 1.29], [11.94, 2.19, 5.69], [11.31, 11.18, 7.42], [7.15, 14.18, 2.97], [14.18, 2.1, 12.37], [9.97, 11.47, 3.9], [1.38, 7.78, 1.61]], "Se": [[11.95, 8.56, 7.37], [12.43, 11.71, 5.1], [12.86, 0.25, 7.07], [6.69, 8.21, 4.95], [12.66, 11.62, 9.53], [11.63, 3.35, 9.7], [2.29, 12.4, 7.97], [8.84, 11.1, 6.45], [8.05, 3.98, 14.12], [1.31, 1.43, 9.36], [1.23, 5.23, 1.05], [5.05, 9.66, 5.75], [13.91, 3.83, 6.51], [0.56, 8.43, 13.41], [8.77, 8.79, 0.65], [0.63, 7.48, 9.93], [2.34, 4.91, 7.74], [1.8, 13.11, 5.71], [0.45, 4.46, 11.46], [4.4, 3.21, 14.14], [2.13, 1.09, 5.62], [3.58, 14.21, 11.77], [13.98, 9.62, 2.37], [9.66, 14.26, 4.35], [7.44, 3.33, 10.14], [4.36, 14.26, 1.88], [10.42, 8.67, 3.73], [4.09, 4.05, 10.75], [4.44, 1.24, 8.42], [4.57, 7.84, 9.37], [11.99, 8.74, 12.92], [3.66, 3.75, 3.61], [7.31, 11.49, 3.02], [6.4, 5.08, 7.67], [1.53, 1.26, 14.19], [1.39, 4.23, 3.15], [7.2, 10.69, 9.52], [1.8, 10.21, 7.23], [3.94, 8.63, 1.88], [6.06, 11.15, 13.32], [12.85, 0.57, 10.77], [2.69, 11.69, 0.52], [7.17, 14.17, 11.15], [2.61, 10.64, 11.09], [6.18, 13.76, 5.67], [7.86, 14.22, 0.32], [10.92, 11.78, 1.37], [0.27, 7.49, 5.84], [0.11, 13.32, 2.63], [6.84, 2.52, 3.06], [12.34, 3.23, 13.93], [12.04, 6.25, 1.53], [3.33, 7.22, 12.84], [9.35, 14.18, 8.32], [2.07, 7.22, 4.41], [13.9, 12.22, 13.11], [10.06, 3.16, 2.5], [5.08, 11.72, 8.82], [9.61, 3.39, 6.11], [9.75, 11.52, 12.14]], "Te": [[5.81, 6.67, 12.07], [9.39, 7.07, 9.55], [10.51, 0.17, 11.69], [10.73, 5.73, 5.98], [12.23, 0.0, 1.87], [10.17, 1.79, 14.03], [5.91, 5.3, 0.25], [5.75, 5.87, 5.31], [6.1, 1.85, 6.61], [9.36, 8.72, 12.46], [11.95, 5.85, 13.31], [8.66, 5.05, 11.62], [12.55, 2.77, 2.99], [11.68, 5.71, 8.76], [9.82, 5.77, 2.87], [3.12, 9.67, 4.02]]}}, "density": {"method": "The volume that VASP's r²SCAN+rVV10 gave after the learned potential's quench.", "known_error": "It was about 4% under the measured density in 32 chalcogenide glasses and films.", "g_per_cm3": 5.03}, "thermal_conductivity": {"method": "Calculated by the harmonic theory of Allen and Feldman, in r²SCAN+rVV10 without spin, by our plane-wave PAW DFT code. That relaxed the cell's atoms again at its volume, to 0.003 eV/Å, and found its force constants by perturbation theory, at 300 eV and Γ. They were interpolated to 4×4×4 wavevectors, with the long-ranged forces of the Born charges. A mode's diffusivity sums its couplings to the others by the heat flux, and we gave that sum's delta function a Gaussian's standard deviation of 0.37 meV, which is four spacings of the lower half of the modes. The modes have Bose–Einstein statistics, and the structure is frozen at every temperature. Anharmonicity, the long free paths of sound waves, any electrons' heat and a film's interfaces are left out.", "known_error": "It usually reads low, and it failed its check on changes. For about 35 chalcogenide glasses and films at room temperature, it gave a median of about 0.75 of the measured value, and 0.6 to 1.15 for eight in ten. Most bulk selenides read about 0.7, as did Ge₂Sb₂Te₅, the best-measured film, while one laboratory's films and two Te-rich glasses mostly read high. It followed the changes among bulk Ge–Ga–Se glasses, but among like tellurides it did worse than assuming none. Other temperatures are unchecked, and many such glasses soften or crystallise below 600 K.", "at_300_k_w_per_m_k": 0.156, "along_x_y_and_z_at_300_k_w_per_m_k": [0.131, 0.18, 0.156], "by_temperature_w_per_m_k": {"100 K": 0.141, "150 K": 0.149, "200 K": 0.153, "250 K": 0.155, "300 K": 0.156, "400 K": 0.157, "500 K": 0.157, "600 K": 0.157}}, "dielectric_response": {"method": "Perturbation theory in r²SCAN+rVV10 by our DFT code, on one shifted k-point, with the ions' part from the harmonic modes at Γ. One soft mode can dominate that part in a cell.", "known_error": "These weren't checked against measurements, and defect levels in a quenched cell's gap can inflate them. In 99 chalcogenide cells the electronic constant was a median 6% above that of a method in VASP, and the static one 9%. In this cell, the program warned that the k-points may be too few for this response.", "electronic_dielectric_constant": 10.0, "static_dielectric_constant": 22.3, "mean_born_charges_e": {"Ge": 2.53, "In": 3.12, "Se": -1.29, "Te": 0.91}}, "run_times": ["r²SCAN+rVV10 relaxation, perturbation theory with a field and Allen–Feldman sums in our DFT code (98 atoms): 645 s on 16 vCPUs (AMD EPYC)."]}